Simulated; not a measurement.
{"formula": "Na7Fe3O8", "space_group": "P-1", "property": "band gap", "method": {"name": "HSE06, without phonons or spin–orbit coupling", "program": "dft", "known_error": "In our tests on 44 magnetic insulators of 3d metals, HSE06 missed the measured gap, mostly an edge of absorption, by 0.7 eV on average, and was usually too wide."}, "notes": ["Whether the gap is direct is judged in the zone of the magnetic cell, which is twice as large as the crystal's primitive cell and folds its bands.", "Excitations within a partly filled d shell can absorb light far below this gap.", "The remaining notes are on the crystal's structure and ground state.", "r²SCAN+U can choose the wrong magnetic order, or give one to a crystal that really has none."], "values": {"band_gap_eV": 3.69, "gap_type": "indirect, but nearly direct", "least_direct_gap_eV": 3.71, "sizes_of_the_largest_moments_within_atomic_spheres_μB": {"Fe": 3.71, "O": 0.23}}, "structure": {"cell": {"a": 5.92, "b": 8.257, "c": 11.312, "alpha": 68.72, "beta": 78.6, "gamma": 70.65}, "sites": [["Na", "2i", 0.0037, 0.4377, 0.2811], ["Na", "2i", 0.0431, 0.9361, 0.7776], ["Na", "2i", 0.122, 0.6414, 0.4343], ["Na", "2i", 0.1923, 0.1367, 0.9541], ["Na", "2i", 0.2226, 0.0681, 0.4719], ["Na", "2i", 0.2304, 0.5458, 0.9508], ["Na", "2i", 0.3724, 0.2208, 0.6652], ["Fe", "2i", 0.3148, 0.7393, 0.1481], ["Fe", "2i", 0.4416, 0.154, 0.153], ["Fe", "2i", 0.4553, 0.6887, 0.6384], ["O", "2i", 0.009, 0.7517, 0.2279], ["O", "2i", 0.1427, 0.3105, 0.1153], ["O", "2i", 0.1745, 0.782, 0.5592], ["O", "2i", 0.2614, 0.3442, 0.4645], ["O", "2i", 0.2974, 0.7952, 0.9702], ["O", "2i", 0.4049, 0.9333, 0.1572], ["O", "2i", 0.4424, 0.4699, 0.7759], ["O", "2i", 0.4513, 0.8917, 0.6892]], "relaxed_in": "r²SCAN+U (U = 2.5 eV on Fe)", "starting_structure": "a measured one from the Crystallography Open Database"}, "ground_state": {"method": "r²SCAN+U", "program": "dft", "energy_above_hull_meV_per_atom": 1, "band_gap_eV": 2.72, "magnetic_order": "antiferromagnetic"}, "run_times": {"this_property": ["HSE06 single point with band energies (72 atoms, 6 k-points, bands at 3 k-points, spin-polarised): 2.0 min on 32 vCPUs (AMD EPYC)."]}}